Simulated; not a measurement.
{"formula": "CaYPd2In4", "space_group": "Amm2", "property": "Bader charges", "method": {"name": "r²SCAN, with Bader's analysis of the density", "program": "our DFT code", "known_error": "In our tests on over 100 crystals, our DFT code's and VASP's mean charges of an element differed by 0.01 e in the median, and by about 0.3 e at most, in perchlorates, where our DFT code's match a calculation with all the electrons."}, "notes": ["Sites are numbered by element in the order of the structure's list, and are given only where an element's atoms differ by 0.05 e or more.", "A Bader charge is not an oxidation state: in a salt it's usually smaller, and in an alloy it also counts how the atoms share the space.", "Our own script averages the atoms' charges, and gives any maximum of the density on a bond between two like atoms of a non-metal or metalloid to those atoms.", "Electrons between the atoms, as in an electride, count as an atom's unless the density has a maximum there."], "structure": {"cell": {"a": 7.611, "b": 4.473, "c": 10.506}, "sites": [["Ca", "2a", 0, 0, 0], ["Y", "2b", 0.5, 0, 0.1405], ["Pd", "2a", 0, 0, 0.2821], ["Pd", "2b", 0.5, 0, 0.8577], ["In", "4c", 0.1995, 0, 0.7112], ["In", "4c", 0.3014, 0, 0.4288]], "relaxed_in": "r²SCAN", "starting_structure": "a calculated one from the Open Quantum Materials Database"}, "values": {"mean_charges_e": {"Ca": 1.38, "Y": 1.67, "Pd": -1.2, "In": -0.16}, "charges_of_unlike_sites_e": {"Pd1": -1.13, "Pd2": -1.28}, "mean_basin_volumes_Å3": {"Ca": 14.3, "Y": 17.4, "Pd": 24.0, "In": 24.8}}, "ground_state": {"method": "r²SCAN", "program": "our DFT code", "energy_above_hull_meV_per_atom": 12, "magnetic_order": "none"}, "run_times": {"this_property": ["Our DFT code, r²SCAN single point with Bader charges (8 atoms, 540 k-points): 49 s on 4 vCPUs (AMD EPYC)."]}}